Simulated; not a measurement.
{"material": "amorphous Ti₆₁Hf₃₂Al₇ oxide", "family": "amorphous high-κ oxides", "design": {"base": "Ti", "second": "Al", "second_percent": 7, "third": "Hf", "third_percent": 32, "fourth": null, "fourth_percent": 0, "nitrogen": 0}, "nominal_atomic_percent": {"Al": 2.36, "Hf": 10.79, "O": 66.27, "Ti": 20.57}, "method": "One cell of this glass, which learned potentials quenched from the melt and DFT then relaxed. One cell's values scatter about the glass's. Springs kept the hot anions from pairing. So fast a quench leaves more disorder than a real glass has, and the composition may really crystallise or unmix. VASP then calculated the cells in r²SCAN+rVV10 at one k-point, without spin. A cell counts as relaxed if no force is over 0.15 eV/Å. A learned potential proposes how the ions follow a strain or a field, and directions in which it slides are pinned. That can leave one cell's modulus a fifth too high. The moduli are Voigt's averages, an upper bound. Neighbours are counted within 1.32 times the cation's usual distance to its three nearest anions, and their means are over the cations. The mean bond length averages each kind of bond's median. The formation energy is from the elements' crystals and molecules, whose runs had their own cutoff and k-meshes, with no correction. The electrons' responses are plain r²SCAN's. The spectrum is of independent electrons on a finer mesh, with the empty bands raised by HSE06's shift. Tauc's line is fitted where α is 30,000 to 200,000 per cm, and no gap is given where it ends well below the cells' lowest transitions. The index is at 633 nm, from ε∞ in a finite field, with that spectrum's dispersion.", "check_against_measurements": {"summary": "Against measurements on dense films and bulk glasses of oxides and oxynitrides, this method's mean error, and its root-mean-square error in a change, were: density 1% low and 5% (45 cases); Young's modulus 18% low and 21% (29 cases); index 1% high and 3% (34 cases); dielectric constant κ 3% low and 37% (76 cases); Tauc gap 13% low and 23% (31 cases, and 1 with no value). Over amorphous materials of all sorts, they were 1% high and 2% for 50 bond lengths, and 1% high and 13% for 53 coordination numbers. No formation energy or thermal conductivity was compared.", "properties": {"density": {"bar": "met", "least_change_taken_as_resolved": "12%"}, "Young's modulus": {"bar": "missed, with an error in a change of 21% (23% among films), against a bar of 11% and 64% for predicting no change", "least_change_taken_as_resolved": "26%"}, "refractive index": {"bar": "missed, with an error in a change of 4.1% among films, against a bar of 3.5% and 19% for predicting no change", "least_change_taken_as_resolved": "7%"}, "dielectric constant κ": {"bar": "missed, with an error in a change of 37% (45% among films), against a bar of 15% and 90% for predicting no change", "least_change_taken_as_resolved": "57%"}, "Tauc gap": {"bar": "missed, with an error in a change of 23%, against a bar of 9% and 39% for predicting no change", "least_change_taken_as_resolved": "26%"}, "mean bond length": {"bar": "missed, with an error in a change of 2.7% among films, against a bar of 2% and 22% for predicting no change", "least_change_taken_as_resolved": "4%"}, "mean coordination number": {"bar": "missed, with an error in a change of 13% (15% among films), against a bar of 10% and 69% for predicting no change", "least_change_taken_as_resolved": "17%"}}}, "atoms_in_the_cell": {"Al": 2, "Hf": 11, "O": 67, "Ti": 21}, "density_g_per_cm3": 5.866, "youngs_modulus_gpa": 135.851, "mean_coordination": 5.853, "mean_bond_length_angstrom": 1.996, "formation_energy_ev_per_atom": -3.434, "bulk_modulus_gpa": 116.987, "shear_modulus_gpa": 51.992, "failures": [], "structure_from_the_learned_potential": {"cubic_cell_side_angstrom": 10.529, "positions_angstrom": {"Al": [[7.561, 2.799, 3.168], [4.331, 8.097, 0.831]], "Hf": [[3.073, 5.305, 7.695], [6.695, 0.135, 5.49], [1.765, 0.006, 1.365], [6.777, 5.13, 8.628], [0.755, 1.649, 6.482], [7.461, 8.198, 9.839], [4.734, 0.002, 9.689], [4.229, 8.95, 4.05], [5.287, 7.794, 7.469], [0.197, 3.348, 2.766], [0.968, 9.196, 4.494]], "O": [[3.302, 7.197, 7.114], [3.319, 9.497, 0.362], [1.302, 8.367, 8.745], [2.738, 9.286, 5.493], [0.213, 8.44, 6.226], [8.05, 9.488, 6.592], [9.981, 0.785, 7.93], [7.778, 1.411, 6.858], [8.323, 4.636, 7.367], [10.213, 9.437, 2.877], [1.178, 2.855, 4.566], [5.725, 6.183, 6.124], [6.506, 5.982, 2.997], [5.172, 0.924, 6.673], [3.612, 2.109, 3.677], [4.913, 5.829, 8.519], [9.688, 4.733, 9.756], [9.05, 6.575, 2.199], [5.813, 0.487, 0.887], [7.965, 9.01, 1.211], [4.026, 9.391, 8.07], [1.208, 5.582, 8.3], [8.279, 1.206, 9.888], [5.719, 1.904, 9.304], [1.602, 0.008, 7.607], [8.47, 7.109, 5.106], [6.192, 2.857, 1.987], [7.979, 1.193, 2.108], [5.325, 8.67, 2.209], [7.904, 10.039, 3.884], [4.462, 4.439, 4.221], [9.724, 6.585, 7.837], [3.939, 7.007, 3.84], [2.504, 9.684, 3.046], [9.893, 3.156, 6.538], [7.318, 3.856, 10.164], [9.139, 9.184, 8.904], [0.369, 1.337, 2.306], [5.385, 8.253, 9.976], [1.725, 4.825, 2.802], [10.014, 5.006, 4.16], [5.482, 8.883, 5.718], [7.196, 7.191, 8.048], [0.392, 9.198, 0.468], [3.405, 1.508, 8.871], [3.838, 6.476, 1.222], [9.33, 7.167, 10.436], [3.177, 1.528, 0.971], [3.034, 4.244, 9.647], [5.46, 0.085, 3.72], [6.298, 3.526, 7.143], [1.033, 3.011, 8.301], [3.969, 4.135, 1.736], [0.006, 0.413, 5.001], [6.845, 2.091, 4.725], [1.233, 3.481, 0.788], [7.093, 6.216, 10.458], [9.194, 2.423, 3.98], [4.078, 3.877, 6.63], [0.974, 7.359, 3.768], [6.586, 9.874, 8.784], [1.364, 6.345, 0.3], [1.048, 0.913, 10.114], [2.107, 5.059, 5.758], [8.751, 3.974, 2.02], [2.754, 1.971, 6.317], [7.458, 4.352, 4.673]], "Ti": [[4.73, 5.744, 2.816], [0.364, 10.099, 9.046], [6.96, 2.089, 0.177], [2.447, 8.938, 7.302], [2.471, 4.974, 0.799], [9.616, 8.287, 1.535], [1.17, 5.706, 4.294], [4.358, 2.397, 2.108], [9.382, 0.654, 3.348], [9.052, 7.913, 6.672], [8.069, 3.071, 6.111], [4.617, 2.239, 7.581], [5.701, 4.573, 5.564], [8.287, 5.911, 3.808], [8.556, 5.273, 0.601], [2.014, 2.551, 9.756], [2.921, 3.232, 4.991], [0.382, 6.912, 9.401], [10.127, 4.546, 7.974], [6.644, 10.134, 2.365], [8.202, 0.273, 8.271]]}}, "structure_relaxed_by_dft": {"cubic_cell_side_angstrom": 10.504, "positions_angstrom": {"Al": [[7.545, 2.788, 3.149], [4.321, 8.08, 0.814]], "Hf": [[3.07, 5.3, 7.671], [6.677, 0.13, 5.471], [1.732, 10.484, 1.363], [6.763, 5.122, 8.603], [0.757, 1.649, 6.463], [7.444, 8.181, 9.833], [4.71, 0.01, 9.66], [4.224, 8.941, 4.034], [5.282, 7.792, 7.471], [0.2, 3.351, 2.753], [0.964, 9.163, 4.475]], "O": [[3.308, 7.193, 7.103], [3.302, 9.472, 0.351], [1.314, 8.35, 8.706], [2.73, 9.247, 5.468], [0.198, 8.4, 6.191], [8.027, 9.469, 6.577], [9.957, 0.799, 7.91], [7.761, 1.409, 6.843], [8.315, 4.612, 7.369], [10.23, 9.46, 2.818], [1.179, 2.856, 4.548], [5.73, 6.18, 6.117], [6.476, 5.968, 3.006], [5.164, 0.933, 6.648], [3.604, 2.092, 3.687], [4.899, 5.807, 8.501], [9.663, 4.713, 9.75], [9.013, 6.546, 2.193], [5.823, 0.459, 0.866], [7.965, 8.969, 1.223], [4.026, 9.395, 8.036], [1.219, 5.581, 8.319], [8.256, 1.177, 9.876], [5.708, 1.903, 9.278], [1.591, 0.012, 7.566], [8.442, 7.084, 5.115], [6.169, 2.843, 1.981], [7.962, 1.19, 2.105], [5.317, 8.635, 2.197], [7.902, 10.002, 3.868], [4.442, 4.435, 4.214], [9.72, 6.562, 7.823], [3.898, 6.994, 3.84], [2.507, 9.659, 3.04], [9.886, 3.167, 6.502], [7.295, 3.844, 10.139], [9.122, 9.152, 8.87], [0.374, 1.353, 2.29], [5.365, 8.221, 9.926], [1.727, 4.832, 2.807], [9.989, 4.995, 4.142], [5.475, 8.866, 5.706], [7.199, 7.174, 8.037], [0.398, 9.121, 0.431], [3.388, 1.502, 8.862], [3.818, 6.463, 1.209], [9.283, 7.14, 10.41], [3.157, 1.512, 0.979], [3.019, 4.24, 9.64], [5.462, 0.086, 3.699], [6.282, 3.521, 7.12], [1.032, 3.009, 8.294], [3.945, 4.121, 1.749], [0.018, 0.408, 4.984], [6.833, 2.088, 4.708], [1.23, 3.464, 0.802], [7.051, 6.2, 10.443], [9.177, 2.418, 3.97], [4.077, 3.887, 6.603], [0.908, 7.35, 3.68], [6.57, 9.846, 8.759], [1.33, 6.338, 0.34], [1.041, 0.893, 10.091], [2.09, 5.062, 5.752], [8.719, 3.952, 2.024], [2.752, 1.992, 6.321], [7.461, 4.344, 4.67]], "Ti": [[4.698, 5.742, 2.813], [0.365, 10.075, 9.005], [6.941, 2.08, 0.178], [2.454, 8.917, 7.277], [2.468, 4.974, 0.808], [9.624, 8.231, 1.547], [1.152, 5.719, 4.282], [4.341, 2.382, 2.113], [9.375, 0.659, 3.334], [9.016, 7.889, 6.686], [8.058, 3.061, 6.097], [4.594, 2.243, 7.558], [5.693, 4.573, 5.549], [8.26, 5.893, 3.814], [8.517, 5.255, 0.599], [2.009, 2.543, 9.76], [2.912, 3.24, 4.979], [0.384, 6.92, 9.4], [10.119, 4.535, 7.969], [6.651, 10.09, 2.348], [8.18, 0.269, 8.251]]}}, "run_times": ["melt and quench on the learned potential PET-MAD-S 1.6 (with VASP's single points, to correct its pressure), 6 runs (98 to 101 atoms): 4,469 to 8,261 s each on 4 vCPUs (AMD EPYC, Intel Xeon).", "r²SCAN+rVV10 relaxation in VASP, 6 runs (98 to 101 atoms): 363 to 2,299 s each on 16 vCPUs (AMD EPYC, Intel Xeon).", "r²SCAN response to a field in VASP, 4 runs (98 to 101 atoms): 1,411 to 3,156 s each on 16 vCPUs (AMD EPYC, Intel Xeon).", "r²SCAN+rVV10 force constants in VASP, 4 runs (98 to 101 atoms): 715 to 902 s each on 16 vCPUs (AMD EPYC).", "r²SCAN+rVV10 elastic constants in VASP, 6 runs (98 to 101 atoms): 1,383 to 4,381 s each on 16 vCPUs (AMD EPYC, Intel Xeon).", "HSE06 levels in VASP, 4 runs (98 to 101 atoms): 243 to 471 s each on 16 vCPUs (AMD EPYC, Intel Xeon).", "r²SCAN optical spectrum in VASP, 4 runs (98 to 101 atoms): 750 to 1,093 s each on 16 vCPUs (AMD EPYC)."]}